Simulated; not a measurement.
{"formula": "KCu3S2", "space_group": "C2/m", "property": "a U for most anions' p and metals' d shells, and the gap", "method": {"name": "ACBN0, starting from the crystal as relaxed in r²SCAN", "program": "Octopus 16.4; Quantum ESPRESSO 7.5", "run_in": "PBEsol+U by ACBN0", "as_run": ["Octopus calculated a U, less its J, for each shell below, from its own orbitals and occupations by ACBN0, self-consistently in PBEsol, without spin or spin–orbit coupling and with no atom moved."], "by_quantity": ["band gap: PBEsol with ACBN0's U's"], "in_general": "ACBN0 gives most anions' p shells and most metals' filled or filling d shells a U, from their Hartree–Fock energy, self-consistently in PBEsol without spin–orbit coupling. Its orbitals aren't orthogonalised, which can change gaps by 1 eV. A magnet starts from its ground state's order, and its orbitals' states aren't searched. On 67 crystals, four magnetic, our tests missed measured gaps by 0.5 eV on average, and by up to 2.4. Octopus calculates the U's and the bands, and Quantum ESPRESSO checks the gap with the same U's. Our own scripts read the gaps from them."}, "notes": ["Octopus calculated a U, less its J, for each shell below, from its own orbitals and occupations by ACBN0, self-consistently in PBEsol, without spin or spin–orbit coupling and with no atom moved.", "The band edges were sought on the k-mesh, and at the ground state's own edges and nearest valleys."], "structure": {"cell": {"a": 14.52, "b": 3.869, "c": 8.246, "beta": 113.04}, "sites": [["K", "4i", 0.1338, 0, 0.0434], ["Cu", "4i", 0.0649, 0, 0.4115], ["Cu", "4i", 0.31, 0, 0.5799], ["Cu", "4i", 0.4061, 0, 0.3614], ["S", "4i", 0.1935, 0, 0.691], ["S", "4i", 0.4774, 0, 0.7589]], "relaxed_in": "r²SCAN", "starting_structure": "a measured one from the Crystallography Open Database"}, "values": {"band_gap_by_ACBN0_in_eV": 1.2, "mean_U_of_the_most_electronegative_anion's_p_shell_by_ACBN0_in_eV": 1.5}, "notes_on_the_results": {"notes": ["Hubbard U: Cu1 3d 12.05, Cu2 3d 12.24, Cu3 3d 11.77, S1 3p 1.50 and S2 3p 1.59 eV. No other shell gets one. A state counts towards a U by its share on that shell, so the U is smaller, often by half, where the shell's band mixes with another.", "Band gap: those U's give 1.20 eV (Quantum ESPRESSO, which checks it, gives 1.21 eV). It is indirect, and the least direct one is 1.30 eV. In plain PBEsol, on the same structure, the gap is 0.39 eV."]}, "run_times": {"this_calculation": ["Octopus, PBEsol ACBN0 self-consistent DFT+U ground state with a second run without U (12 atoms, 16 k-points, 24×44×52 real-space grid): 20 min on 16 vCPUs (AMD EPYC)."]}}